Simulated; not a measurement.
{"formula": "PdSnI4", "space_group": "C2/c", "property": "Mössbauer parameters", "of": {"nucleus": "119Sn"}, "method": {"name": "r²SCAN+rVV10", "program": "dft", "known_error": "In our tests its isomer shifts missed 27 measured ones by 0.12 mm/s on average, and its splittings were typically a quarter off, and too large for tin(II)."}, "notes": ["The parameters are for atoms at rest. Velocities are for the γ ray of 23.87 keV. The splitting has the sign of eQVzz, for the excited level's tabulated quadrupole moment Q of −132 mb (Stone, IAEA, INDC(NDS)-0833, 2021).", "The isomer shift is against CaSnO₃ or SnO₂, from the density at the nucleus by a straight line that is fitted to the measured shifts of 27 sites. How well it ranks similar crystals hasn't been tested.", "Spin–orbit coupling is left out, which can move the gradients at and beside Sn and I. In our tests it moved some heavy elements' by next to nothing, and Bi's in Bi₂Se₃ by over half."], "caution": "The crystal's structure or ground state is in some doubt; see the notes after the results.", "values": {"sites": {"Sn": {"isomer_shift_mm_per_s": 3.86, "quadrupole_splitting_mm_per_s": -0.39, "Vzz_1e21_V_per_m2": 4.6, "asymmetry": 0.42, "Vzz_axis": "at 52° to its shortest bond (to I)"}}}, "structure": {"cell": {"a": 10.57, "b": 8.279, "c": 9.857, "beta": 89.82}, "sites": [["Pd", "4c", 0.25, 0.25, 0], ["Sn", "4e", 0, 0.0218, 0.25], ["I", "8f", 0.0047, 0.25, 0.9588], ["I", "8f", 0.2146, 0.4223, 0.2219]], "relaxed_in": "r²SCAN+rVV10", "starting_structure": "a calculated one from the Alexandria database"}, "ground_state": {"method": "r²SCAN+rVV10", "program": "dft", "energy_above_hull_meV_per_atom": 28, "magnetic_order": "none"}, "notes_on_the_results": {"notes": ["By Löwdin's projections, Sn's valence shell holds 1.95 s and 1.71 p electrons, of which the p orbital along the axis of Vzz holds 0.54 electrons, and the two across it 0.59 each on average. These counts move charge from anions to cations, so they compare only between sites with like neighbours, and to about 0.03 electron. In our tests an imbalance of under 0.2 electron followed the gradient poorly. In a few test crystals an s electron was worth about +3.6 mm/s of shift, and a p electron −0.4.", "The remaining notes are on the crystal's structure and ground state.", "In our tests on compounds of Rh, Ir, Pd, Pt or Au with oxygen or a halogen, so narrow a gap in r²SCAN+rVV10 was typically 45 to 65% narrower than HSE06's, which may itself be too wide."]}, "run_times": {"this_property": ["r²SCAN+rVV10 single point with electric field gradients (12 atoms, 96 k-points): 10 s on 16 vCPUs (Intel Xeon).", "r²SCAN+rVV10 single point (12 atoms, 96 k-points): 31 s on 16 vCPUs (Intel Xeon).", "Together these used 11 vCPU-minutes."]}}